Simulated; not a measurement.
{"formula": "C15H16AgN3O3S", "space_group": "P-1", "property": "effective masses", "method": {"name": "r²SCAN+rVV10 without spin–orbit coupling or phonons, as the bare bands' conductivity masses, averaged over each edge's carriers at 300 K", "program": "The DFT code and BoltzTraP2 26.3.1"}, "notes": ["A carrier's mass is the harmonic mean over directions.", "The distance to the next band is the least at one k-point, among the states within 0.1 eV of the edge.", "Values are capped at 50 mₑ. A heavier mass is only rough, and the interpolation's noise can make it far too light.", "Coordinates of k are in the reciprocal axes of the conventional cell.", "The remaining notes are on the crystal's structure and ground state.", "r²SCAN+rVV10 puts Cu's and Ag's filled d levels too high, so such a compound's gap is typically 0.6 to 1.1 eV too narrow, and can close."], "caution": "Some of these results are doubtful; see the notes after them.", "structure": {"cell": {"a": 7.528, "b": 9.807, "c": 11.405, "alpha": 73.64, "beta": 75.05, "gamma": 74.55}, "sites": [["Ag", "2i", 0.1255, 0.4897, 0.0824], ["C", "2i", 0.0266, 0.2486, 0.827], ["C", "2i", 0.1262, 0.0987, 0.8085], ["C", "2i", 0.1592, 0.7571, 0.5368], ["C", "2i", 0.1682, 0.8305, 0.6218], ["C", "2i", 0.223, 0.6061, 0.5572], ["C", "2i", 0.2393, 0.7559, 0.7284], ["C", "2i", 0.2434, 0.1555, 0.1568], ["C", "2i", 0.2682, 0.3987, 0.4601], ["C", "2i", 0.273, 0.2548, 0.3109], ["C", "2i", 0.2928, 0.5289, 0.6649], ["C", "2i", 0.2999, 0.6053, 0.749], ["C", "2i", 0.3236, 0.0171, 0.2148], ["C", "2i", 0.3562, 0.1179, 0.375], ["C", "2i", 0.3823, -0.001, 0.3255], ["C", "2i", 0.4837, 0.3352, 0.8732], ["O", "2i", 0.0564, 0.2894, 0.915], ["O", "2i", 0.0823, 0.6744, 0.2448], ["O", "2i", 0.3361, 0.3001, 0.5394], ["N", "2i", 0.2108, 0.542, 0.4661], ["N", "2i", 0.2203, 0.2726, 0.2023], ["N", "2i", 0.2381, 0.3809, 0.3509], ["H", "2i", 0.0218, 0.0347, 0.8195], ["H", "2i", 0.1042, 0.8154, 0.4532], ["H", "2i", 0.1199, 0.9475, 0.6045], ["H", "2i", 0.1519, 0.6115, 0.3941], ["H", "2i", 0.2069, 0.1086, 0.7132], ["H", "2i", 0.2192, 0.0433, 0.8743], ["H", "2i", 0.1755, 0.4727, 0.2943], ["H", "2i", 0.1933, 0.1766, 0.0709], ["H", "2i", 0.2474, 0.8129, 0.795], ["H", "2i", 0.3388, 0.9261, 0.1743], ["H", "2i", 0.3396, 0.4127, 0.68], ["H", "2i", 0.3726, 0.2828, 0.874], ["H", "2i", 0.3979, 0.1092, 0.4609], ["H", "2i", 0.4475, 0.8924, 0.3736], ["H", "2i", 0.4062, 0.6671, 0.21], ["H", "2i", 0.4534, 0.7178, 0.0449], ["S", "2i", 0.3872, 0.5197, 0.8872]], "relaxed_in": "r²SCAN+rVV10", "starting_structure": "a measured one from the Crystallography Open Database"}, "values": {"electron_mass_mₑ": 3.7, "electron_masses_by_direction_mₑ": {"at 10° from b": 1.9, "at 8° from the normal to the ab plane": 5.0, "at 16° from the normal to the bc plane": 10}, "electron_density_of_states_mass_mₑ": 4.9, "effective_density_of_conduction_states_at_300_K_per_cm3": 2.7e+20, "conduction_bottom_at": "near k = (0.3, −0.36, 0.16)", "distance_to_the_next_conduction_band_eV": 0.01, "hole_mass_mₑ": 6.0, "hole_masses_by_direction_mₑ": {"along c": 2.3, "at 14° from the normal to the bc plane": 21, "at 2° from the normal to the ac plane": "over 50"}, "hole_density_of_states_mass_mₑ": 7.8, "effective_density_of_valence_states_at_300_K_per_cm3": 5.5e+20, "valence_top_at": "near k = (0.39, 0.2, 0.48)", "distance_to_the_next_valence_band_eV": 0.01}, "ground_state": {"method": "r²SCAN+rVV10", "program": "dft", "energy_above_hull_meV_per_atom": 181, "magnetic_order": "none"}, "notes_on_the_results": {"notes": ["Holes, whose edge lies at a point near k = (0.39, 0.2, 0.48): 2.30 mₑ along c, 21.0 at 14° from the normal to the bc plane and 59 at 2° from the normal to the ac plane, with a harmonic mean of 6.01. Their density-of-states mass, with all bands and valleys, is 7.85 mₑ. At the edge's own wavevector, the next band lies 0.14 eV lower. Among the states within 0.1 eV of the edge, that vertical distance falls to about 0.01 eV."], "on_the_method": {"known_error": "We have no test on bands as narrow as its electrons' and holes', whose masses depend strongly on the functional, and whose real carriers often hop as small polarons."}}, "run_times": {"this_property": ["r²SCAN+rVV10 single point with band energies, 6 runs (78 atoms, 12 k-points): from 11 s (bands at 2 k-points) to 1.7 min (bands at 320 k-points) on 16 vCPUs (AMD EPYC), summing to 6.3 min.", "BoltzTraP2, band interpolation and Boltzmann transport (78 atoms, 6 bands, 504 irreducible k-points): 6 s on 4 vCPUs (AMD EPYC).", "Together these used 1.7 vCPU-hours."]}}